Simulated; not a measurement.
{"formula": "Rb2GaVF6", "space_group": "R-3m", "property": "magnetic ground state among collinear orders", "method": {"name": "r²SCAN+U (U = 1 eV on V)", "program": "dft", "known_error": "On oxides and halides with a U in our tests, it told rightly whether a magnet has a net moment or is an antiferromagnet in 158 of 184, missed measured ordered moments by 0.3 μB on average, and gave an order to 10 of 11 that really have none. Its competing phases and elements may have used any of our builds. Put on one zero, their energies agreed within 0.13 meV per atom in nine of ten, but about one magnetic run in fifty ended in another state."}, "notes": ["The moments are spins alone, and a site's is that within a sphere whose radius is about 0.4 of its atom's shortest bond.", "In our tests on five chlorides and bromides, the gap in r²SCAN with a U was up to 1.5 eV too narrow. We have tested no fluoride, whose gap may be several eV too narrow.", "With a U, an order of the d orbitals can distort a crystal far more than it really does."], "caution": "Some of these results are doubtful; see the notes after them.", "values": {"magnetic_order": "ferromagnetic", "kind_of_order_is_decided_in_this_method": false, "net_moment_μB_per_formula_unit": 2.0, "magnetisation_T": 0.14, "site_moments_μB": {"V": 1.54}, "list_of_orders": [{"order": "spins opposed in 2/3 of the V–V pairs at 6.21 Å and 1/3 at 6.25 Å", "energy_meV_per_magnetic_atom": -0.3}, {"order": "spins opposed in none of the V–V pairs at 6.21 Å and all at 6.25 Å", "energy_meV_per_magnetic_atom": -0.1}, {"order": "spins opposed in 2/3 of the V–V pairs at 6.21 Å and 2/3 at 6.25 Å", "energy_meV_per_magnetic_atom": -0.1}, {"order": "parallel spins", "energy_meV_per_magnetic_atom": 0}]}, "structure": {"cell": {"a": 6.211, "c": 15.354}, "sites": [["Rb", "6c", 0, 0, 0.2487], ["Ga", "3a", 0, 0, 0], ["V", "3b", 0, 0, 0.5], ["F", "18h", 0.1477, 0.8523, 0.5732]], "relaxed_in": "r²SCAN+U (U = 1 eV on V)", "starting_structure": "a calculated one from the Alexandria database"}, "ground_state": {"method": "r²SCAN+U", "program": "dft", "energy_above_hull_meV_per_atom": 118}, "notes_on_the_results": {"notes": ["By their coarse meshes of k-points, the list's energies can be several meV off.", "The lowest orders that were compared lie within 1 meV per magnetic atom of each other, so in this method the crystal would order only below about 10 K, if at all, unless other pairs of spins couple more strongly.", "The crystal's structure is within 0.1 Å of space group Fm-3m.", "The crystal's relaxation began in space group Fm-3m with 10 atoms in the primitive cell, and didn't keep that symmetry.", "The magnetic order is undecided, since the lowest states are too close to rank with confidence. One of them has opposed spins and no net moment, and the values are for another.", "No state is clearly lower than this one, of those found from five collinear starts. The list's distances and energies, per V, are from rougher runs with fewer k-points, on the structure relaxed from parallel spins. With the full k-points, and relaxed only where that promised a gain, the best other state lies 0.3 meV per V lower. That is so slight that parallel spins are shown by convention. The list leaves out the state without moments, which lies at +2220.", "The electrons with a U may settle in several states, and this is the lowest that a search found in this cell. The orbitals with a U have less symmetry than the starting structure, and the atoms were free to follow. A run that starts from free atoms' orbitals, with high parallel spins, ends instead in a metal. That lies 58 meV per atom above the lowest state that a search of the orbitals finds, with both on a starting guess that a learned potential had relaxed and DFT hadn't."]}}